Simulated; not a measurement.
{"formula": "Y2Cu2Sn", "space_group": "Cmmm", "property": "plasma frequency and Fermi velocity", "method": {"name": "r²SCAN", "program": "The DFT code and BoltzTraP2 26.3.1", "known_error": "In our tests on 28 metals, its plasma frequencies missed the measured ones by 13% in the median and were mostly too high, most of all in the magnets Fe and FeSn, at 1.7 and 2.6 times the measured."}, "notes": ["BoltzTraP2 interpolated the bands from 822 irreducible k-points. The sums over the Fermi surface are at 300 K, without spin–orbit coupling. The plasma frequency is Drude's, unscreened. All electrons are taken to have one mean free path λ, which isn't calculated. Correlations that make electrons heavier are left out."], "structure": {"cell": {"a": 4.284, "b": 13.642, "c": 3.633}, "sites": [["Y", "4i", 0, 0.1318, 0], ["Cu", "4j", 0, 0.2975, 0.5], ["Sn", "2c", 0.5, 0, 0.5]], "relaxed_in": "r²SCAN", "starting_structure": "a calculated one from the Alexandria database"}, "values": {"plasma_frequency_eV": 4.17, "rms_fermi_velocity_1e5_m_per_s": 4.38, "resistivity_times_mean_free_path_1e-16_ohm_m2": 14.2, "lowest_plasma_frequency_eV": 3.16, "highest_plasma_frequency_eV": 5.66, "resistivity_times_mean_free_path_along_best_axis_1e-16_ohm_m2": 9.0, "resistivity_times_mean_free_path_along_worst_axis_1e-16_ohm_m2": 21.5}, "ground_state": {"method": "r²SCAN", "program": "dft", "energy_above_hull_meV_per_atom": 42, "magnetic_order": "none"}, "notes_on_the_results": {"notes": ["The plasma frequency is 5.66 eV along c, 3.17 along a and 3.16 along b, with a root mean square of 4.17. On their own k-mesh, these sums have 0.74 states per eV and atom at the Fermi level.", "The resistivity times λ is 9.00 × 10⁻¹⁶ Ω m² along c, 18.5 along b and 21.5 along a, with a harmonic mean of 14.2."]}, "run_times": {"this_property": ["r²SCAN single point with band energies, 4 runs (5 atoms, 432 k-points): from 17 s (bands at 132 k-points) to 20 s (bands at 320 k-points) on 4 vCPUs (AMD EPYC), summing to 73 s.", "r²SCAN single point with band energies (5 atoms, 432 k-points, bands at 822 k-points): 7 s on 16 vCPUs (AMD EPYC).", "BoltzTraP2, band interpolation and Boltzmann transport, 3 runs (5 atoms, 4 bands): from 7 s (132 irreducible k-points) to 8 s (822 irreducible k-points) on 4 vCPUs (AMD EPYC), summing to 22 s.", "Together these used 8.2 vCPU-minutes."]}}